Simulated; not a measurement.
{"title": "SbCl₃(g) → SbCl₂* + Cl*, at the two atoms of one dimer (bare Ge and bare Ge) on otherwise H-covered Ge(001)-2×1", "sort": "dissociative adsorption", "process": "epitaxy on Ge from the vapour, or its doping, pretreatment or contamination", "equation": "SbCl₃(g) → SbCl₂* + Cl*", "surface": "H-covered Ge(001)-2×1: rows of dimers, eight to a cell. Each dangling bond bears H, except at the reacting site. The site is the two atoms of one dimer (Ge and Ge), which are bare. What it costs to uncover a site isn't counted. In the equation, * marks a group on the surface.", "molecules": ["antimony trichloride"], "series": [{"series": "dissociative adsorption, as the reaction changes (crystal: Ge; face: (001)-2×1; cover of the other sites: H; at the two atoms of one dimer (bare Ge and bare Ge))", "what_changes": "the reaction", "here": "SbCl₃(g) → SbCl₂* + Cl*"}, {"series": "dissociative adsorption, as the crystal changes (reaction: SbCl₃(g) → SbCl₂* + Cl*; face: (001)-2×1; cover of the other sites: H; site: the two atoms of one dimer)", "what_changes": "the crystal", "here": "Ge, at the two atoms of one dimer (bare Ge and bare Ge)"}, {"series": "dissociative adsorption, as the face changes (reaction: SbCl₃(g) → SbCl₂* + Cl*; crystal: Ge; cover of the other sites: H)", "what_changes": "the face", "here": "(001)-2×1, at the two atoms of one dimer (bare Ge and bare Ge)"}], "method": {"slab": "The slab has 7 atomic layers, and was built at the bulk's r²SCAN+rVV10 lattice constants. Its lowest two layers are held, as is the underside's ending of H. The top's reconstruction and cover were chosen, and weren't tested against others. For this record DFT relaxed all but the 64 held atoms of the slab's 158 (Ge₁₁₂H₄₆), in a periodic cell of 16.00 by 16.00 Å at 90° (2.56 nm²) that is 27.5 Å high.", "dft": "Plane-wave PAW DFT in our DFT code, with a cutoff of 510 eV (around which the plane waves fade out), the single k-point (0.25, 0.25), Gaussian smearing of 0.02 eV and a dipole correction. Each gas is one molecule in a box, at the same cutoff. Structures were converged on r²SCAN+rVV10's own forces, to 0.03 eV/Å unless a doubt says otherwise, by our optimiser, in which a learned potential only chooses the next point. Each energy is then a single point with a search for lower electronic states, magnetic ones included. The values in HSE06-D3(BJ), rev-vdW-DF2 and RPBE are such single points on r²SCAN+rVV10's structures, and not those methods' own minima or saddles. RPBE has no dispersion term, so can put a state that dispersion binds, as it does a large adsorbed molecule, far too high.", "search": "Paths were searched with the potential PET-MAD (PET-MAD-S 1.6, learned from r²SCAN without spin), with D3(BJ) added. From 2 choices of reacting atoms it relaxed 112 poses with the bonds half made, tried to climb from 18 of them to saddles, and drove the bonds from 10 other starts, and found 8 paths, repeats included. 3 of the lowest paths were then tried in DFT. The record gives one that runs downhill from the gas if there is one, and otherwise the lowest, preferring those without side reactions. A lower path, or another reaction altogether, may exist. Any barrier between the gas and the path's start wasn't searched for in DFT.", "clusters": "A value “on a cluster” is the slab's in HSE06-D3(BJ), plus the named method's less HSE06-D3(BJ)'s on H12Cl3Ge9Sb, which is cut from each structure around the reacting atoms, with H on its 12 cut bonds. A gas is its own cluster. Those runs are our DFT code's, all-electron and scalar-relativistic, with the functionals in x2c-TZVPPall with added diffuse functions, and with no counterpoise correction. Whatever the cluster leaves out, such as most of a molecule's binding by dispersion, stays the hybrid's. As a test of the cut, the change from r²SCAN+rVV10 to HSE06-D3(BJ) in the reaction energy differs by 0.12 eV between cluster and slab, or 5% of that value.", "zero_point_terms": "They are harmonic, from the vibrations of 10 atoms at and around the reacting bonds, with all the others held. Each is for r²SCAN+rVV10's own states, and needn't suit a method whose value is between others.", "warnings": "The optimiser's points go through the program's interface for dynamics, which can warn of a trajectory's energy whenever the search jumps to an unrelated structure. A real change of electronic state at a given structure shows against its single point, and is then listed as a doubt."}, "known_errors": ["This sort of step missed our check against measurements. Against 3 measured activation energies of hydrides' and HCl's sticking on Si(001) and Ge(001), with zero-point terms added and the lowest of our mechanisms for each, r²SCAN+rVV10 was off by 0.33 eV on average (98% of their mean size), and too low in each. On the same structures the error was 0.26 eV (77%) in HSE06-D3(BJ), 0.21 eV (62%) in rev-vdW-DF2, 0.19 eV (57%) in RPBE. An apparent activation energy of sticking is only a rough measure of the saddle's energy from the gas.", "In 94 random steps of this kind, a second search with two to four times the tries found a path more than 0.1 eV lower, or one with no barrier, in 6, where barriers averaged 1.0 eV. Six slower ones hadn't ended, and neither search can find a mechanism that wasn't among its routes.", "On our structures, mostly of non-metals, VASP's single points repeated 133 of r²SCAN+rVV10's barriers to 0.008 eV on average (1% of their mean size), and 159 reaction energies to 0.012 eV (1%). A finer k-mesh moved such values by under 0.01 eV on average (under 1%), and by 0.17 eV at most.", "Energies are electronic ones, extrapolated to no smearing, with no zero-point, thermal or entropy terms and no spin–orbit coupling. They hold for this slab and coverage, and the slab's size wasn't varied for this case."], "reacting_bonds": {"site_and_mechanism": "SbCl₂ goes to a surface Ge atom and Cl to the other", "bonds_to_form": ["Sb159–Ge12", "Cl160–Ge11"], "bonds_to_break": ["Sb159–Cl160"]}, "outcome": "No barrier was found along this path. DFT followed it downhill to the reacted state. It starts 0.26 eV below the reactants apart, with the gas's nearest atom 3.9 Å from one of the surface's. The gas can also stay whole, as the adsorbed complex, and the barrier from that is unknown.", "values": [{"quantity": "barrier from the path's start to its end", "definition": "No saddle was found, in r²SCAN+rVV10. The other methods didn't test that.", "eV": {"r²SCAN+rVV10": 0.0}}, {"quantity": "adsorption energy", "definition": "The energy of the adsorbed complex less that of the reactants apart. It's negative where the gas binds, before it reacts. Only places near the reacting sites were searched.", "eV": {"r²SCAN+rVV10": -0.6, "HSE06-D3(BJ)": -0.85, "rev-vdW-DF2": -0.5, "RPBE": 0.3, "ωB97M-V on a cluster": -0.68}, "agreement": "The slab's 3 methods with dispersion agree on the sign, and span 0.35 eV, or 58% of r²SCAN+rVV10's value. RPBE, without dispersion, has the opposite sign to r²SCAN+rVV10.", "zero_point_term_to_add_eV": {"r²SCAN+rVV10": 0.01}}, {"quantity": "reaction energy", "definition": "The energy of the path's end less that of the reactants apart. It's negative where the step releases energy. The product is the minimum in which this path ends, and may not be the lowest.", "eV": {"r²SCAN+rVV10": -2.22, "HSE06-D3(BJ)": -2.48, "rev-vdW-DF2": -1.83, "RPBE": -0.98, "ωB97M-V on a cluster": -2.41}, "agreement": "The slab's 3 methods with dispersion agree on the sign, and span 0.65 eV, or 29% of r²SCAN+rVV10's value. RPBE, without dispersion, has the same sign as r²SCAN+rVV10.", "zero_point_term_to_add_eV": {"r²SCAN+rVV10": 0.03}}], "states": {"about": "All of these are r²SCAN+rVV10's, unless a key names another method. An atom's number is its place in the cell, and a bonded neighbour is any atom within about 1.3 times the sum of the covalent radii, which at a saddle can be a mere contact. Energies count from the surface before the step, with any arriving gas far away. Bader's charges are left out where their basins were doubtful, and on a slab with covalent bonds between like atoms, where their signs can mislead. Löwdin's are on another scale, and are too positive by the electrons that their orbitals miss, as their mean shows. A slab's gap and edges are those of the whole thin slab at its k-points, surface states and underside included, so they aren't the material's own. Those points omit Γ, so they can overstate even the slab's gap, and serve only to compare states. Where a molecule has no bound empty level, its LUMO is a state of its box. The dipole is the whole cell's, and is positive where its positive end is on top.", "in_order": [{"state": "the surface before the step", "is": "a minimum", "bonded_neighbours_Å": {"Ge11": "Ge23 2.43, Ge27 2.44, Ge12 2.50", "Ge12": "Ge11 2.50, Ge28 2.52, Ge24 2.52"}, "loewdin_charges_e": {"Ge11": 0.21, "Ge12": -0.1, "mean of all atoms": 0.03}, "gap_eV": {"r²SCAN+rVV10": 1.12, "HSE06-D3(BJ)": 1.5}, "band_edges_from_the_vacuum_eV": {"r²SCAN+rVV10": {"highest_filled": -5.08, "lowest_empty": -3.97}, "HSE06-D3(BJ)": {"highest_filled": -5.24, "lowest_empty": -3.74}}, "dipole_e_Å": 0.15}, {"state": "the arriving gas", "is": "a molecule of SbCl₃", "lengths_Å": {"Sb159–Cl160": 2.34}, "bonded_neighbours_Å": {"Sb159": "Cl161 2.34, Cl160 2.34, Cl162 2.34", "Cl160": "Sb159 2.34"}, "loewdin_charges_e": {"Sb159": 1.09, "Cl160": -0.29, "mean of all atoms": 0.05}, "homo_lumo_gap_eV": {"r²SCAN+rVV10": 5.18, "HSE06-D3(BJ)": 5.82}}, {"state": "the adsorbed complex", "is": "a minimum off the path, the lowest that was found with the gas whole, which may lie at another site", "energy_eV": -0.6, "lengths_Å": {"Sb159–Cl160": 2.34, "Sb159–Ge11": 2.87, "Sb159–Ge27": 3.97}, "bonded_neighbours_Å": {"Ge11": "Ge23 2.46, Ge27 2.46, Ge12 2.54, Sb159 2.87", "Ge27": "Ge15 2.45, Ge11 2.46, Ge43 2.48, Ge42 2.48", "Sb159": "Cl160 2.34, Cl162 2.35, Cl161 2.35, Ge11 2.87", "Cl160": "Sb159 2.34"}, "loewdin_charges_e": {"Ge11": 0.04, "Ge27": -0.01, "Sb159": 1.18, "Cl160": -0.27, "mean of all atoms": 0.03}, "gap_eV": {"r²SCAN+rVV10": 1.07, "HSE06-D3(BJ)": 1.43}, "dipole_e_Å": -0.02, "other_bonds_since_the_reactants": "Ge11–Sb159 formed"}, {"state": "the path's start", "is": "no minimum, but the point from which DFT's free relaxation began, as the potential's search placed it", "energy_eV": -0.26, "lengths_Å": {"Sb159–Ge12": 4.56, "Cl160–Ge11": 3.89, "Sb159–Cl160": 2.36}}, {"state": "the path's end", "is": "a minimum", "energy_eV": -2.22, "lengths_Å": {"Sb159–Ge12": 2.66, "Cl160–Ge11": 2.2, "Sb159–Cl160": 4.24}, "bonded_neighbours_Å": {"Ge11": "Cl160 2.20, Ge23 2.44, Ge27 2.45, Ge12 2.52", "Ge12": "Ge28 2.46, Ge24 2.46, Ge11 2.52, Sb159 2.66", "Sb159": "Cl162 2.36, Cl161 2.38, Ge12 2.66", "Cl160": "Ge11 2.20"}, "loewdin_charges_e": {"Ge11": 0.31, "Ge12": -0.06, "Sb159": 0.79, "Cl160": -0.28, "mean of all atoms": 0.03}, "gap_eV": {"r²SCAN+rVV10": 1.77, "HSE06-D3(BJ)": 2.16}, "dipole_e_Å": -0.04}]}, "structures": {"about": "Positions in Å of the reacting groups and the atoms that hold them, with the vacuum along +z. The slab is periodic in its plane, so two bonded atoms may be printed a cell apart. The minima and saddles are r²SCAN+rVV10's.", "the path's start": "Ge11 9.08 8.00 15.01; Ge12 11.47 8.00 15.76; Ge23 8.09 5.97 14.09; Ge24 11.88 6.10 14.15; Ge27 8.09 10.03 14.09; Ge28 11.88 9.90 14.15; Sb159 10.08 7.77 20.10; Cl160 8.15 8.08 18.78; Cl161 10.36 10.00 20.76; Cl162 8.99 7.04 22.05", "the path's end": "Ge11 8.72 7.98 15.25; Ge12 11.23 8.01 15.34; Ge23 8.10 5.96 14.02; Ge24 11.89 6.00 14.08; Ge27 8.10 10.04 14.08; Ge28 11.89 10.03 14.09; Sb159 12.03 8.18 17.87; Cl160 7.86 7.82 17.26; Cl161 13.88 9.57 17.30; Cl162 10.55 9.92 18.44"}, "run_times": ["relaxations with the learned potential PET-MAD and D3(BJ) (158 atoms): 27 s on 8 vCPUs (Intel Xeon).", "search for the step's paths with the learned potential PET-MAD and D3(BJ) (162 atoms): 3,574 s on 16 vCPUs (Intel Xeon).", "r²SCAN+rVV10 relaxation in our DFT code, with the learned potential PET-MAD choosing the steps, 4 runs (158 to 162 atoms): 108 to 960 s each on 16 vCPUs (AMD EPYC, Intel Xeon).", "r²SCAN+rVV10 single point in our DFT code, with a search for lower electronic states, 6 runs (158 to 162 atoms): 258 to 472 s each on 16 vCPUs (AMD EPYC, Intel Xeon).", "r²SCAN+rVV10 relaxation of a molecule in our DFT code, with the learned potential PET-MAD choosing the steps (4 atoms): 27 s on 8 vCPUs (Intel Xeon).", "r²SCAN+rVV10 single point of a molecule in our DFT code, with a search for lower electronic states (4 atoms): 29 s on 8 vCPUs (AMD EPYC).", "r²SCAN+rVV10 search for saddles and their ends in our DFT code, with the learned potential PET-MAD choosing the steps (162 atoms): 6,978 s on 16 vCPUs (Intel Xeon).", "rev-vdW-DF2 single point of a molecule in our DFT code, with a search for lower electronic states (4 atoms): 31 s on 8 vCPUs (Intel Xeon).", "RPBE single point of a molecule in our DFT code, with a search for lower electronic states (4 atoms): 16 s on 8 vCPUs (Intel Xeon).", "HSE06-D3(BJ) single point of a molecule in our DFT code, with a search for lower electronic states (4 atoms): 40 s on 8 vCPUs (Intel Xeon).", "rev-vdW-DF2 single point in our DFT code, with a search for lower electronic states (158 atoms): 143 s on 16 vCPUs (AMD EPYC).", "RPBE single point in our DFT code, with a search for lower electronic states (158 atoms): 138 s on 16 vCPUs (AMD EPYC).", "HSE06-D3(BJ) single point in our DFT code, with a search for lower electronic states (158 atoms): 40 s on one H200.", "rev-vdW-DF2 single points on 2 structures in our DFT code, with a search for lower electronic states (162 atoms): 360 s on 16 vCPUs (AMD EPYC).", "RPBE single points on 2 structures in our DFT code, with a search for lower electronic states (162 atoms): 367 s on 16 vCPUs (AMD EPYC).", "HSE06-D3(BJ) single points on 2 structures in our DFT code, with a search for lower electronic states (162 atoms): 90 s on one H100.", "r²SCAN+rVV10 force constants by finite differences in our DFT code, 3 runs (158 to 162 atoms): 803 to 1,847 s each on 16 vCPUs (AMD EPYC).", "r²SCAN+rVV10 force constants by finite differences in our DFT code (4 atoms): 115 s on 8 vCPUs (Intel Xeon).", "single points of a molecule or a capped cluster in HSE06-D3(BJ), ωB97M-V, r²SCAN+rVV10, in a triple-zeta basis, in our DFT code, 2 runs (4 to 21 atoms): 8 to 26 s each on 8 vCPUs (AMD EPYC, Intel Xeon).", "single points of a molecule or a capped cluster in HSE06-D3(BJ), ωB97M-V, r²SCAN+rVV10, in a triple-zeta basis, in our DFT code, 2 runs (25 atoms): 34 to 50 s each on 16 vCPUs (AMD EPYC)."]}